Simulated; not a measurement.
{"formula": "NdTaO4", "space_group": "P2/c", "property": "Bader charges", "method": {"name": "r²SCAN, with Bader's analysis of the density", "program": "our DFT code", "known_error": "In our tests on ten compounds of lanthanides with 4f in the core, our DFT code's charge on the lanthanide was 0.03 to 0.08 e higher than VASP's, and no other element's differed by more."}, "notes": ["Sites are numbered by element in the order of the structure's list, and are given only where an element's atoms differ by 0.05 e or more.", "A Bader charge is not an oxidation state: in a salt it's usually smaller, and in an alloy it also counts how the atoms share the space.", "Our own script averages the atoms' charges, and gives any maximum of the density on a bond between two like atoms of a non-metal or metalloid to those atoms.", "The values leave out spin–orbit coupling.", "The remaining notes are on the crystal's structure and ground state.", "Nd is calculated as trivalent, with its 4f electrons held in the core, so their moment and levels are left out. Its PAW file is pslibrary's, regenerated with an added f projector that was set by agreement with VASP.", "The gap in r²SCAN is usually too narrow, but the 4f levels that are left out, above all Pr's and Tb's, can really lie inside a wide gap, and make the real one narrower still.", "The ground state's values with spin–orbit coupling are our DFT code's without it, plus the changes that VASP finds in r²SCAN, since our DFT code can't add it with our PAW files that hold 4f electrons in the core."], "values": {"mean_charges_e": {"Nd": 2.28, "Ta": 2.96, "O": -1.31}, "charges_of_unlike_sites_e": {"O1": -1.27, "O2": -1.35}, "mean_basin_volumes_Å3": {"Nd": 15.7, "Ta": 9.6, "O": 13.6}}, "structure": {"cell": {"a": 5.249, "b": 5.609, "c": 5.436, "beta": 96.68}, "sites": [["Nd", "2e", 0, 0.2357, 0.25], ["Ta", "2f", 0.5, 0.6875, 0.25], ["O", "4g", 0.2574, 0.0935, 0.6107], ["O", "4g", 0.2752, 0.4384, 0.9903]], "relaxed_in": "r²SCAN", "starting_structure": "a calculated one from the Materials Project"}, "ground_state": {"method": "r²SCAN", "program": "our DFT code", "energy_above_hull_meV_per_atom": 0, "magnetic_order_without_4f_moments": "none"}, "run_times": {"this_property": ["Our DFT code, r²SCAN single point with Bader charges (12 atoms, 224 k-points): 24 s on 4 vCPUs (AMD EPYC)."]}}